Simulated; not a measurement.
{"formula": "Pd5AlI2", "space_group": "I4/mmm", "property": "orbital make-up of the electronic states", "method": {"name": "r²SCAN+rVV10, with Löwdin's projections of the states", "program": "our DFT code", "known_error": "In our tests on 61 crystals, our DFT code and VASP agreed within 0.05 eV on a centre and 1 point on a share nine times in ten, but another choice of orbitals often changes a share by 10 to 60% of itself, and typically moves a centre by 0.1 eV, or by 0.3 for an early metal's d and 0.7 for a metal's p."}, "notes": ["Our DFT code projects the states on free atoms' orbitals, made orthogonal by Löwdin's method, and our own script averages over energy, so counts and shares are approximate.", "A shell's centre is the mean energy of the middle 80% of its filled states, over all its element's atoms, and its marks are the means around their 10% and 90% points. Its count includes its share of the bonds, so a formally empty shell has one too.", "Energies are from the Fermi level, and states are counted down to −12 eV, or −17 for Al 3p and I 5p. A shell may have gaps between its marks, so its centre is a mean and needn't be a level. Weight in a distant band can pull a mark far out, and the centre too.", "Densities of states are of both spins, and are converged to about 5%, except beside narrow peaks and in dips. Those at the Fermi level are averaged over about 0.1 eV, so beside a steep edge they take in its tail.", "The rest of the states lies in shells that aren't named, such as most elements' outer s, or in no orbital, as between the atoms. Most metals' empty p shells aren't projected on, so their neighbours' counts and shares take in part of that weight.", "These states are calculated without spin–orbit coupling, which would split I 5p."], "structure": {"cell": {"a": 4.039, "c": 19.863}, "sites": [["Pd", "2a", 0, 0, 0], ["Pd", "8g", 0, 0.5, 0.0876], ["Al", "2b", 0, 0, 0.5], ["I", "4e", 0, 0, 0.1817]], "relaxed_in": "r²SCAN+rVV10", "starting_structure": "a measured one from the Crystallography Open Database"}, "values": {"filled_shells": {"Pd 4d": {"electrons_per_atom": 9.3, "centre_eV": -2.8, "lower_mark_eV": -4.9, "upper_mark_eV": -0.9}, "Al 3p": {"electrons_per_atom": 1.9, "centre_eV": -4.09, "lower_mark_eV": -5.8, "upper_mark_eV": -1.8}, "I 5p": {"electrons_per_atom": 5.1, "centre_eV": -3.78, "lower_mark_eV": -5.7, "upper_mark_eV": -0.8}}, "states_at_the_fermi_level_per_eV_per_atom": 0.33, "mean_states_per_eV_per_atom_in_ranges_from_the_fermi_level": {"−1.5 to 0 eV": 0.99, "−0.3 to 0 eV": 0.52, "0 to 0.3 eV": 0.29, "0 to 1.5 eV": 0.29}, "shares_at_the_fermi_level_percent": {"Pd 4d": 64, "I 5p": 29, "Al 3p": 3, "the rest": 4}, "states_at_the_fermi_level_per_eV_per_atom_of_its_element": {"Pd 4d": 0.34, "Al 3p": 0.084, "I 5p": 0.38}}, "ground_state": {"method": "r²SCAN+rVV10", "program": "our DFT code", "energy_above_hull_meV_per_atom": 6, "magnetic_order": "none"}, "notes_on_the_results": {"notes": ["Within 1.5 eV of the Fermi level the density of states, per eV and atom and averaged over about 0.1 eV, is highest (1.83) at −1.40 eV. Within 1.5 eV of the Fermi level it is lowest (0.096) at +0.60 eV."]}, "run_times": {"this_property": ["Our DFT code, r²SCAN+rVV10 single point with density of states (8 atoms, 9×9×9 k-mesh, 17×17×17 k-mesh for the density of states): 27 s on 16 vCPUs (AMD EPYC)."]}}